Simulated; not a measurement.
{"formula": "LiMg4Os2H13", "space_group": "P6_3/mmc", "property": "point defect", "of": {"defect": "Sc on Mg's site", "site": ["Mg", "4f", "1/3", "2/3", 0.5525]}, "method": {"name": "HSE06 supercell at one k-point, with the atoms held where r²SCAN left them after a search in PBEsol, and corrected for its size", "program": "VASP 6.6.1, with our DFT code for the band gap and the permittivities, and pydefect 0.10.1 for the correction"}, "notes": ["Charges from +1 to −1 were calculated, in a supercell of 160 atoms whose images lie 9.4 Å apart. There, at one mean-value k-point, away from Γ, VASP relaxed eleven defect structures with PBEsol, and then, with r²SCAN, the best at each charge that the defect held. A relaxation stops, often at its first step in the second functional, once it is predicted to gain under 4 meV more in the first or 8 meV in the second, and that gain is counted. One that runs out of steps may have up to 50 meV left. The size correction (after Kumagai and Oba) uses a static permittivity of 8.5 to 18.9 by axis. Of two sites it is on the one that is lowest at a charge of +1, by 0.19 eV in PBEsol. Its other charges were started only there, and on another site its levels may differ.", "Where Sc has a partly filled d or f shell, its levels are less sure, since its structures and spins come from semilocal functionals, and a hybrid too can misplace such a shell.", "Only the nearest neighbours are listed, so longer bonds may be left out.", "In such a compound of Os, HSE06's gap may be too wide as well as too narrow, and the levels' depths err with it.", "The remaining notes are on the crystal's structure and ground state.", "The gap in r²SCAN is typically 20 to 30% too narrow, by our tests.", "With spin–orbit coupling a gap in r²SCAN is usually too narrow, so it needn't be nearer the real one than the gap without."], "caution": "Some of these results are doubtful; see the notes after them.", "values": {"host_band_gap_eV": 4.59, "stable_charges": [1, 0, -1], "further_charges_may_be_stable": true, "transition_levels": [{"charges": "+1/0", "above_valence_band_eV": 3.88, "below_conduction_band_eV": 0.71}, {"charges": "0/-1", "above_valence_band_eV": 4.41, "below_conduction_band_eV": 0.18}]}, "structure": {"cell": {"a": 4.696, "c": 18.359}, "sites": [["Li", "2c", "1/3", "2/3", 0.25], ["Mg", "4e", 0, 0, 0.1493], ["Mg", "4f", "1/3", "2/3", 0.5525], ["Os", "4f", "1/3", "2/3", 0.1046], ["H", "2b", 0, 0, 0.25], ["H", "12k", 0.1648, 0.3296, 0.0514], ["H", "12k", 0.4992, 0.9984, 0.1604]], "relaxed_in": "r²SCAN", "starting_structure": "a calculated one from the Materials Project"}, "ground_state": {"method": "r²SCAN", "program": "our DFT code", "energy_above_hull_meV_per_atom": 0, "magnetic_order": "none"}, "notes_on_the_results": {"notes": ["VASP then ran HSE06 on four of the defect's structures and on the perfect cell, with the atoms held. Those are the states that were stable in r²SCAN or might become so, with any other spin that lay lowest in PBEsol but that neither of the two could hold, and the hybrid hasn't tested any other charge. The valence-band top is the perfect cell's highest level, moved by r²SCAN's step from its k-point to the true top, and the gap of 4.6 eV is HSE06's by our DFT code. These values leave out spin–orbit coupling, which narrows the ground state's gap by 0.13 eV.", "As the Fermi level rises through the gap, the defect's charge goes from +1 to 0, then −1. (+1/0) lies 3.88 eV above the valence-band top and 0.71 eV below the conduction-band bottom. (0/−1) lies 4.41 eV above the valence-band top and 0.18 eV below the conduction-band bottom.", "Counting from the valence-band top, the study from r²SCAN's energies, in the same gap, has (+1/0) at 3.58 eV. That study's energy at a charge of 0 isn't plain r²SCAN's, whose self-interaction tends to spread a carrier. The trapped electron's energy is taken from its orbital, as calculated in the same structure without that carrier. Not all of that study's levels are settled.", "At a charge of +1, it has 12 H at 2.29 to 2.38 Å, where Mg had 12 H at 2.35 to 2.40 Å. At a charge of 0, with one unpaired electron and 55% of the atoms' spin on one Sc, it has 12 H at 2.17 to 2.47 Å, where Mg had 12 H at 2.35 to 2.40 Å. At a charge of −1, it has 12 H at 2.07 to 2.53 Å, where Mg had 12 H at 2.35 to 2.40 Å.", "With self-interaction taken out, the study in r²SCAN traps an electron 1.01 eV from the conduction-band bottom, at a charge of 0. Methods can differ by half an eV or more on such a carrier, even on one structure.", "No starting structure put a second electron into the first one's distortion, so a state with two may lie lower than any here, which would deepen its level or add one."], "on_the_method": {"known_error": "Twenty donors' levels were 0.13 eV from measured ones on average, but the eight deeper than 0.1 eV were 0.3 off and the worst 1.2."}}, "run_times": {"this_property": ["Our DFT code, HSE06 single point with band energies (40 atoms, 16 k-points, bands at 1 k-point): 35 s on 16 vCPUs (AMD EPYC).", "Our DFT code, r²SCAN single point with band energies (40 atoms, 72 k-points, bands at 4 k-points): 14 s on 4 vCPUs (AMD EPYC).", "Our DFT code, r²SCAN DFPT Γ-point phonons, permittivity and Born charges with their ground state (40 atoms, 50 k-points, further k-points of its own for the field's response): 68 s on 16 vCPUs (AMD EPYC).", "pydefect, finite-size charge corrections, 20 runs: 2 to 12 s each on 4 vCPUs (AMD EPYC), summing to 70 s.", "Its runs, timed or not, include those on the perfect crystal, and the semilocal search for the defect's structures."]}}